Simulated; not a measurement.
{"conductor": "Ir (fcc)", "space_group": "Fm-3m (225)", "shape": "a free-standing (111) film", "atoms_in_the_bare_cut's_repeat": "Ir14", "cover_on_the_upper_face": "O", "nominal_thickness_nm_at_r²SCAN's_lattice": 3.11, "series": ["The (111) films of Ir (fcc), with O on the upper face", "Covers on the 3.11 nm (111) film of Ir (fcc)"], "about": "The ballistic conductance counts the channels that are open along the current, with the atoms at rest. It's the most that this perfect periodic structure could pass, with ideal contacts, and isn't a resistivity: a real line conducts far less once it's longer than a mean free path, and roughness can scatter its surface's states most.", "method": "Plane-wave PAW DFT in VASP, in r²SCAN, PBEsol, RPBE and PBEsol+SOC, at 450 eV, with the datasets O and Ir, about 13 Å of vacuum and no dipole correction. The structure is r²SCAN's, and in PBEsol and RPBE it's scaled evenly to that method's own bulk volume, without being relaxed again. PBEsol+SOC adds spin–orbit coupling to PBEsol's converged potential, without further self-consistency. The self-consistent run, which gives the work function, has a Gaussian smearing of 0.06 eV, and k-points that span 60 Å or more. In its fixed potential we took the bands and their slopes at 170 k-points in r²SCAN. Our own script then continued each level linearly across its cell of that mesh, found the chemical potential at 300 K, and averaged the number of open channels over the electrons' energies. The bulk's values are calculated likewise, along the same direction. The nominal thickness is that of a layer that holds the conductor's atoms at the bulk's mean volume for an atom. The adsorption energy is over the bare film and half of a molecule of O2, at 0 K and with no zero-point energy, so a negative one binds. 1 fΩ m² is 10⁻¹⁵ Ω m², and one quantum is 77.5 µS.", "structure_found_by": "It's a flat cut through the crystal. It keeps r²SCAN's bulk lattice along its plane, in the shortest repeat. PBEsol relaxed all its atoms, both as cut and from a shaken start with no symmetry. The shaken one ended no lower, to within 6 meV, so r²SCAN then relaxed the other. Longer repeats and other packings weren't searched, so it needn't be the lowest form, and a real film might reconstruct or break up. One O atom in each 2 of those repeats was then set on the upper face at 6 places in turn, and the whole film was shaken and relaxed in PBEsol. Those ended up to 0.26 eV apart, and r²SCAN relaxed the lowest, in any symmetry that it nearly had and that cost it no energy. It did the same for the next that was over 0.02 eV higher, and this is the lower of the two. Other coverages, other orders and starts beneath the face weren't tried. The cover has one atom in every 2 repeats of the bare film, or 7.8 per nm². It's perfectly ordered, so it changes the bands but scatters nothing. Its atoms lie 2.7 Å apart, in rows that are 4.7 Å apart and run at 60° to [10-1] and 30° to [1-21]. r²SCAN's relaxation has 0.1 eV of smearing, and k-points that span 40 Å or more. With those it also tried a start with parallel moments and one with mixed signs. No moment of 0.1 μB stayed that lowers the cell by 3 meV, so the final runs start with no spin.", "tests": "Our sums gave free electrons' exact conductance within 1% in one, two and three dimensions, but they can miscount at a node or a small gap, usually upwards, unless the mesh there is very fine. Several metals' bulk conductances are within about 1% of those that a second code, our DFT code, gave by another method, and CoSi's and CuAl2's within 3%. A finer mesh moved most tested bulks' by at most about 1%. In seven films, of Cu, Ru, Mo, NiAl, MoP, CoSi and NbAs, a cutoff of 600 eV, 5 Å more vacuum, denser k-points or a finer mesh for the bands moved r²SCAN's conductance by at most 1.1%, its excess energy by 0.4% and its work function by 0.03 eV (0.7%). ", "lab_check": "The conductance hasn't been checked against measurements. The work functions missed our check, on 24 clean faces of ten elements, in films of 1.5 nm or more, against Derry, Kern and Worth's recommended values (as arXiv:1902.07811 quotes them). On average r²SCAN's were 0.28 eV (5.9%) off, PBEsol's 0.20 eV (4.2%) and RPBE's 0.41 eV (8.7%), mostly too low, where our mark was 5%. Their changes between faces were 38 to 43% off, against a mark of 35%, though about 89% had the right sign.", "results": {"r²SCAN": {"ballistic_conductance_along": {"[10-1]": {"in_quanta_of_2e2_over_h_per_nm_of_width": 57.1, "per_area_of_the_cross_section_per_fOhm_m2": 1.42, "the_bulk's_per_fOhm_m2": 2.01, "over_the_bulk's": 0.708, "over_the_bare_film's": 0.809, "quanta_with_the_chemical_potential_shifted_by_eV": {"-0.2": 57.1, "-0.1": 57.0, "+0.1": 56.7, "+0.2": 55.7}, "conductivity_over_the_bulk's_if_all_states_had_one_lifetime": 0.521}, "[1-21]": {"in_quanta_of_2e2_over_h_per_nm_of_width": 59.4, "per_area_of_the_cross_section_per_fOhm_m2": 1.48, "the_bulk's_per_fOhm_m2": 1.99, "over_the_bulk's": 0.743, "over_the_bare_film's": 0.873, "quanta_with_the_chemical_potential_shifted_by_eV": {"-0.2": 58.8, "-0.1": 59.3, "+0.1": 58.5, "+0.2": 58.5}, "conductivity_over_the_bulk's_if_all_states_had_one_lifetime": 0.577}}, "density_of_states_at_the_chemical_potential_per_eV_and_atom_of_the_conductor": 0.949, "the_bulk's_density_of_states": 0.876, "mean_of_the_two_faces'_work_functions_eV": 5.82, "adsorption_energy_eV_per_atom": -1.7}, "PBEsol": {"lengths_scaled_by": 0.9951, "ballistic_conductance_along": {"[10-1]": {"in_quanta_of_2e2_over_h_per_nm_of_width": 57.6, "per_area_of_the_cross_section_per_fOhm_m2": 1.44, "the_bulk's_per_fOhm_m2": 2.04, "over_the_bulk's": 0.705, "over_the_bare_film's": 0.821, "quanta_with_the_chemical_potential_shifted_by_eV": {"-0.2": 57.1, "-0.1": 57.1, "+0.1": 56.2, "+0.2": 55.8}, "conductivity_over_the_bulk's_if_all_states_had_one_lifetime": 0.519}, "[1-21]": {"in_quanta_of_2e2_over_h_per_nm_of_width": 59.7, "per_area_of_the_cross_section_per_fOhm_m2": 1.49, "the_bulk's_per_fOhm_m2": 2.02, "over_the_bulk's": 0.738, "over_the_bare_film's": 0.882, "quanta_with_the_chemical_potential_shifted_by_eV": {"-0.2": 59.0, "-0.1": 59.3, "+0.1": 58.2, "+0.2": 58.5}, "conductivity_over_the_bulk's_if_all_states_had_one_lifetime": 0.575}}, "density_of_states_at_the_chemical_potential_per_eV_and_atom_of_the_conductor": 0.969, "the_bulk's_density_of_states": 0.895, "mean_of_the_two_faces'_work_functions_eV": 5.8, "adsorption_energy_eV_per_atom": -1.81}, "RPBE": {"lengths_scaled_by": 1.0091, "ballistic_conductance_along": {"[10-1]": {"in_quanta_of_2e2_over_h_per_nm_of_width": 57.3, "per_area_of_the_cross_section_per_fOhm_m2": 1.41, "the_bulk's_per_fOhm_m2": 1.99, "over_the_bulk's": 0.709, "over_the_bare_film's": 0.821, "quanta_with_the_chemical_potential_shifted_by_eV": {"-0.2": 56.9, "-0.1": 56.8, "+0.1": 56.2, "+0.2": 55.4}, "conductivity_over_the_bulk's_if_all_states_had_one_lifetime": 0.521}, "[1-21]": {"in_quanta_of_2e2_over_h_per_nm_of_width": 59.3, "per_area_of_the_cross_section_per_fOhm_m2": 1.46, "the_bulk's_per_fOhm_m2": 1.98, "over_the_bulk's": 0.74, "over_the_bare_film's": 0.881, "quanta_with_the_chemical_potential_shifted_by_eV": {"-0.2": 58.6, "-0.1": 58.9, "+0.1": 57.9, "+0.2": 58.2}, "conductivity_over_the_bulk's_if_all_states_had_one_lifetime": 0.574}}, "density_of_states_at_the_chemical_potential_per_eV_and_atom_of_the_conductor": 1.05, "the_bulk's_density_of_states": 0.967, "mean_of_the_two_faces'_work_functions_eV": 5.6, "adsorption_energy_eV_per_atom": -1.32}, "PBEsol+SOC": {"lengths_scaled_by": 0.9951, "ballistic_conductance_along": {"[10-1]": {"in_quanta_of_2e2_over_h_per_nm_of_width": 53.5, "per_area_of_the_cross_section_per_fOhm_m2": 1.34, "the_bulk's_per_fOhm_m2": 1.94, "over_the_bulk's": 0.689, "over_the_bare_film's": 0.79, "quanta_with_the_chemical_potential_shifted_by_eV": {"-0.2": 53.2, "-0.1": 53.5, "+0.1": 52.1, "+0.2": 50.3}, "conductivity_over_the_bulk's_if_all_states_had_one_lifetime": 0.499}, "[1-21]": {"in_quanta_of_2e2_over_h_per_nm_of_width": 56.4, "per_area_of_the_cross_section_per_fOhm_m2": 1.41, "the_bulk's_per_fOhm_m2": 1.92, "over_the_bulk's": 0.735, "over_the_bare_film's": 0.862, "quanta_with_the_chemical_potential_shifted_by_eV": {"-0.2": 55.4, "-0.1": 56.2, "+0.1": 55.2, "+0.2": 53.4}, "conductivity_over_the_bulk's_if_all_states_had_one_lifetime": 0.572}}, "density_of_states_at_the_chemical_potential_per_eV_and_atom_of_the_conductor": 0.969, "the_bulk's_density_of_states": 0.91}}, "agreement_on_the_conductance_per_area": {"[10-1]": {"range_across_methods_as_percent_of_their_mean": 7, "it_is": "below the bulk's in every method"}, "[1-21]": {"range_across_methods_as_percent_of_their_mean": 6, "it_is": "below the bulk's in every method"}}, "inside_the_film": {"about": "In r²SCAN. The shares of the conductance along [10-1] weigh each state by its projections on the atoms' spheres, which favour d orbitals.", "layers": 14, "spacings_of_the_top_layers_in_the_bulk_and_here_A": [[2.224, 2.258], [2.224, 2.211], [2.224, 2.23]], "the_cover": {"atoms_per_nm2": 7.8, "height_over_the_conductor's_highest_atom_A": 1.23, "bonds_within_1.25_times_its_shortest_A": {"Ir": [2.02, 2.04, 2.04]}, "percent_of_the_conductance": 0.5}, "percent_of_the_conductance_by_layer_from_the_top": [["Ir2", 6.6], ["Ir2", 7.0], ["Ir2", 6.4], ["Ir2", 6.7], ["Ir2", 7.1], ["Ir2", 7.1], ["Ir2", 6.9], ["Ir2", 7.1], ["Ir2", 7.1], ["Ir2", 6.9], ["Ir2", 7.0], ["Ir2", 6.4], ["Ir2", 7.9], ["Ir2", 9.2]], "surface_states": {"about": "States with over three quarters of their weight within 5 Å of the outermost atoms. We haven't tested which of them are topological.", "percent_of_the_conductance": 0, "percent_of_the_atoms_that_lie_there": 38}}, "structure_in_r²SCAN": {"repeat_A": [[4.086, 2.3591, 0.0], [-1.362, 2.3591, 0.0]], "currents'_directions": {"[10-1]": [1.0, 0.0, 0.0], "[1-21]": [0.0, -1.0, 0.0]}, "atoms_A": [["Ir", 1.36, 0.801, 7.544], ["Ir", -0.004, 0.013, 9.717], ["Ir", 2.722, 1.587, 11.93], ["Ir", 1.359, 0.8, 14.162], ["Ir", -0.004, 0.013, 16.387], ["Ir", 2.719, 1.585, 18.611], ["Ir", 1.357, 0.799, 20.836], ["Ir", -0.003, 0.014, 23.061], ["Ir", 2.718, 1.585, 25.287], ["Ir", 1.354, 0.797, 27.51], ["Ir", -0.004, 0.013, 29.732], ["Ir", 2.73, 1.592, 31.962], ["Ir", 1.359, 0.8, 34.208], ["Ir", -0.027, 0.0, 36.397], ["Ir", 2.722, 3.16, 7.543], ["Ir", 1.358, 2.372, 9.719], ["Ir", 4.083, 3.945, 11.931], ["Ir", 2.721, 3.159, 14.161], ["Ir", 1.358, 2.372, 16.386], ["Ir", 4.08, 3.944, 18.613], ["Ir", 2.719, 3.158, 20.835], ["Ir", 1.358, 2.372, 23.059], ["Ir", 4.082, 3.945, 25.286], ["Ir", 2.718, 3.158, 27.512], ["Ir", 1.354, 2.37, 29.735], ["Ir", 4.087, 3.948, 31.965], ["Ir", 2.725, 3.161, 34.14], ["Ir", 1.26, 2.316, 36.468], ["O", 2.721, 1.586, 37.696]]}, "run_times": ["r²SCAN relaxation of a bulk crystal, in VASP, 2 runs (1 atoms): 13 to 29 s each on 16 vCPUs (AMD EPYC).", "r²SCAN bands of a bulk crystal, in VASP (1 atoms): 200 s on 16 vCPUs (AMD EPYC).", "PBEsol relaxation of a bulk crystal, in VASP, 2 runs (1 atoms): 6 to 26 s each on 16 vCPUs (AMD EPYC).", "PBEsol bands of a bulk crystal, in VASP (1 atoms): 95 s on 16 vCPUs (AMD EPYC).", "RPBE relaxation of a bulk crystal, in VASP, 2 runs (1 atoms): 7 to 15 s each on 16 vCPUs (AMD EPYC).", "RPBE bands of a bulk crystal, in VASP (1 atoms): 379 s on 16 vCPUs (AMD EPYC).", "PBEsol bands with spin–orbit coupling of a bulk crystal, in VASP (1 atoms): 740 s on 16 vCPUs (AMD EPYC).", "PBEsol relaxation of a film, in VASP, 2 runs (14 atoms): 384 to 2,368 s each on 16 vCPUs (AMD EPYC, Intel Xeon).", "r²SCAN relaxation of a film, in VASP (14 atoms): 1,321 s on 16 vCPUs (Intel Xeon).", "r²SCAN single point of a film, in VASP, 3 runs (14 atoms): 2,491 to 4,530 s each on 16 vCPUs (Intel Xeon).", "r²SCAN bands of a film, in VASP (14 atoms): 2,023 s on 16 vCPUs (AMD EPYC).", "r²SCAN single point of a bulk crystal, in VASP (1 atoms): 42 s on 16 vCPUs (AMD EPYC).", "PBEsol bands of a film, in VASP (14 atoms): 546 s on 16 vCPUs (AMD EPYC).", "PBEsol single point of a bulk crystal, in VASP (1 atoms): 28 s on 16 vCPUs (Intel Xeon).", "RPBE bands of a film, in VASP (14 atoms): 558 s on 16 vCPUs (AMD EPYC).", "RPBE single point of a bulk crystal, in VASP (1 atoms): 20 s on 16 vCPUs (Intel Xeon).", "PBEsol bands with spin–orbit coupling of a film, in VASP (14 atoms): 1,725 s on 16 vCPUs (AMD EPYC).", "PBEsol relaxation of a film, in VASP, 8 runs (29 atoms): 279 to 4,607 s each on 32 vCPUs (AMD EPYC, Intel Xeon).", "PBEsol relaxation of a film, in VASP, which ended unfinished (29 atoms): 6,897 s on 32 vCPUs (Intel Xeon).", "r²SCAN relaxation of a film, in VASP, 2 runs (29 atoms): 6,736 to 7,014 s each on 32 vCPUs (AMD EPYC).", "r²SCAN single point of a film, in VASP, 5 runs (29 atoms): 5,305 to 18,311 s each on 32 vCPUs (AMD EPYC, Intel Xeon).", "r²SCAN bands of a film, in VASP (29 atoms): 9,073 s on 32 vCPUs (AMD EPYC).", "r²SCAN relaxation of a molecule, in VASP, 2 runs (2 atoms): 24 to 63 s each on 16 vCPUs (AMD EPYC).", "r²SCAN single point of a molecule, in VASP (2 atoms): 34 s on 16 vCPUs (AMD EPYC).", "PBEsol bands of a film, in VASP (29 atoms): 3,609 s on 32 vCPUs (AMD EPYC).", "PBEsol single point of a film, in VASP (14 atoms): 591 s on 16 vCPUs (AMD EPYC).", "PBEsol relaxation of a molecule, in VASP, 2 runs (2 atoms): 14 to 30 s each on 16 vCPUs (AMD EPYC).", "PBEsol single point of a molecule, in VASP (2 atoms): 14 s on 16 vCPUs (AMD EPYC).", "RPBE bands of a film, in VASP (29 atoms): 3,185 s on 32 vCPUs (AMD EPYC).", "RPBE single point of a film, in VASP (14 atoms): 620 s on 16 vCPUs (AMD EPYC).", "RPBE relaxation of a molecule, in VASP, 2 runs (2 atoms): 17 to 28 s each on 16 vCPUs (AMD EPYC).", "RPBE single point of a molecule, in VASP (2 atoms): 13 s on 16 vCPUs (AMD EPYC).", "PBEsol bands with spin–orbit coupling of a film, in VASP (29 atoms): 11,234 s on 32 vCPUs (AMD EPYC)."]}